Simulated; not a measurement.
{"formula": "Tm3B5O12", "space_group": "Pmna", "property": "point defect", "of": {"defect": "interstitial O"}, "method": {"name": "r²SCAN supercell at one k-point, searched from several starting structures in PBEsol, corrected for its size, and set against HSE06's band edges", "program": "VASP 6.6.1, with our DFT code for the band edges and the permittivity, and pydefect 0.10.1 for the correction", "known_error": "This sort of defect wasn't checked systematically, but donors' levels deeper than 0.1 eV were 0.4 eV from measured ones on average, and anion vacancies' 0.6 eV; formation energies were 0.5 eV off for Schottky and Frenkel pairs, nearly all in halides, and a like calculation of neutral oxygen vacancies was 0.8 eV off."}, "notes": ["Charges from +2 to −2 were calculated, in a supercell of 160 atoms whose images lie 9.1 Å apart. There, at one mean-value k-point, away from Γ, VASP relaxed 17 defect structures with PBEsol, and then, with r²SCAN, the best at each charge that the defect held. A relaxation stops, often at its first step in the second functional, once it is predicted to gain under 4 meV more in the first or 8 meV in the second, and that gain is counted. One that runs out of steps may have up to 50 meV left. The size correction (after Kumagai and Oba) uses a static permittivity of 9.5 to 9.9 by axis.", "Aligned by the mean electrostatic potential, HSE06's valence-band top lies 0.82 eV below r²SCAN's, and its conduction-band bottom 0.38 eV above r²SCAN's, whose gap is 5.97 eV with the supercell's settings. The 4f electrons of Tm are held in the core, so any band edge, level or trapping that they would bring is left out. Unless it is said below, a deep level stays put while those edges move, so its depth changes by that edge's shift.", "The remaining notes are on the crystal's structure and ground state.", "The measured crystal that matches it was made under high pressure, and may be only metastable at normal pressure.", "Tm is calculated as trivalent, with its 4f electrons held in the core, so their moment and levels are left out. Its PAW file is pslibrary's, regenerated with an added f projector that was set by agreement with VASP.", "The gap in r²SCAN is usually too narrow, but the 4f levels that are left out, above all Pr's and Tb's, can really lie inside a wide gap, and make the real one narrower still."], "caution": "Some of these results are doubtful; see the notes after them.", "structure": {"cell": {"a": 12.738, "b": 4.569, "c": 12.42}, "sites": [["Tm", "4e", 0.1323, 0, 0], ["Tm", "8i", 0.1354, -0.0019, 0.3065], ["B", "4f", 0.3384, 0.5, 0], ["B", "4h", 0, 0.4567, 0.6263], ["B", "4h", 0, 0.4626, 0.8506], ["B", "8i", 0.2019, 0.4678, 0.1509], ["O", "4g", 0.25, 0.3402, 0.25], ["O", "4h", 0, 0.2417, 0.9301], ["O", "4h", 0, 0.2399, 0.3602], ["O", "4h", 0, 0.3034, 0.7386], ["O", "8i", 0.095, 0.3392, 0.1452], ["O", "8i", 0.0959, 0.3346, 0.5743], ["O", "8i", 0.2042, 0.2212, 0.8483], ["O", "8i", 0.2332, 0.3085, 0.4356]], "relaxed_in": "r²SCAN", "starting_structure": "a measured one from the Crystallography Open Database"}, "values": {"host_band_gap_eV": 7.17, "stable_charges": [2, 1, 0, -1, -2], "transition_levels": [{"charges": "+2/+1", "above_valence_band_eV": 0.67, "below_conduction_band_eV": 6.5}, {"charges": "+1/0", "above_valence_band_eV": 1.05, "below_conduction_band_eV": 6.12}, {"charges": "0/-1", "above_valence_band_eV": 3.49, "below_conduction_band_eV": 3.68}, {"charges": "-1/-2", "above_valence_band_eV": 4.0, "below_conduction_band_eV": 3.17}], "formation_energy_with_fermi_level_at_valence_band_top_eV": {"+2": 1.61, "+1": 2.28, "0": 3.33, "-1": 6.82, "-2": 10.82}, "formation_energy_with_fermi_level_in_mid_gap_eV": 3.23, "growth_for_these_energies": {"favours_the_defect": "most", "chemical_potentials_from_elements_at_0_K_eV": {"O": -1.1}, "in_equilibrium_with": ["the phases into which the crystal would decompose, in its place", "O₂ gas at 1000 K and 1 bar"]}, "opposite_growth": {"chemical_potentials_from_elements_at_0_K_eV": {"O": -4.21}, "in_equilibrium_with": ["the phases into which the crystal would decompose, in its place", "solid TmBO₃ (structure by analogy)", "solid B₆O from the Materials Project"], "adds_to_formation_energy_eV": 3.11}, "unpaired_electrons": {"+2": 0, "+1": 1, "0": 0, "-1": 1, "-2": 0}}, "ground_state": {"method": "r²SCAN", "program": "our DFT code", "energy_above_hull_meV_per_atom": 5, "magnetic_order_without_4f_moments": "none"}, "notes_on_the_results": {"notes": ["At a charge of −2, it has 2 Tm at 1.98 Å and 2 O at 2.36 Å. At a charge of −1, with one unpaired electron and 70% of the atoms' spin on one O, it has 4 O at 2.13 to 2.45 Å, 2 Tm at 2.15 Å and 2 B at 2.55 Å. At a charge of 0, it has 1 O at 1.45 Å. At a charge of +1, with one unpaired electron and 73% of the atoms' spin on two O, it has 1 O at 1.36 Å. At a charge of +2, it has 2 O at 1.44 Å.", "These energies put the crystal 5 meV per atom above its competing phases of other formulas, which is within the functional's error, so it is taken as level with them, which narrows the chemical potentials' range or fixes them. From its element at 0 K, whatever else that would form, it costs 1.10 eV less.", "At a charge of 0 the defect can capture an electron from the conduction-band bottom, which frees 3.68 eV. Its luminescence isn't settled, since with the atoms held the charge of −1 didn't stay on the defect, so these numbers are only for information. The atoms then rearrange, by 22.8 amu^½ Å in mass-weighted distance, and give 3.79 eV to phonons, which is more than that, so it gives off no light. Of that relaxation, 0.20 eV is the correction for the cell's size, mostly for the ions' polarisation beyond it. The motion and its forces are only those within the cell. An atom moves by 1.5 Å or more, so that distance is too long if a like site lies nearer. By the forces that set off that motion, the phonons' mean energy is 7 meV, and so the Huang–Rhys factor is 581. The two states' parabolas cross 0.00 eV up, which is the classical barrier to capture without light. Any error in HSE06's gap passes into these energies.", "O₂ is taken as no richer than at 1000 K and 1 bar, and all else is at 0 K. With the Fermi level less than 1.76 eV below the conduction-band bottom its energy is below zero, so it would form until it had pushed the Fermi level back.", "The level (+2/+1) lies inside r²SCAN's own valence band, and would leave the gap if it moved with that edge to HSE06's. By this method, the last hole at a charge of +2 and +1 is bound hardly more deeply, if at all, than one that traps itself in the perfect crystal, which gains 1.05 eV with its self-interaction avoided. So it may belong or pass to the host, and those charges may not be stable. Each charge's spin was chosen in PBEsol, at a k-point that splits degenerate levels, so a higher one may be the true one. Only its likeliest places were calculated, so a lower one may have been missed. Only the nearest neighbours are listed, so longer bonds may be left out. HSE06 often makes so wide a gap too narrow, by a few tenths of an eV or, in the widest, by over 2 eV, so levels may lie further from one edge or both than is given, and one just inside the true gap may be missed. The edges' error also passes into the formation energies of charged states, and of those with a shallow or localised carrier."]}, "run_times": {"this_property": ["Our DFT code, r²SCAN single point (80 atoms, 12 k-points): 53 s on 16 vCPUs (Intel Xeon).", "Our DFT code, HSE06 single point with band energies (80 atoms, 8 k-points, bands at 2 k-points): 10 min on 32 vCPUs (Intel Xeon).", "Our DFT code, r²SCAN single point with band energies (80 atoms, 32 k-points, bands at 4 k-points): 40 s on 16 vCPUs (Intel Xeon).", "Our DFT code, r²SCAN DFPT Γ-point phonons, permittivity and Born charges with their ground state (80 atoms, 12 k-points): 76 min on 16 vCPUs (Intel Xeon).", "pydefect, finite-size charge corrections, 17 runs: 3 to 5 s each on 4 vCPUs (AMD EPYC), summing to 58 s.", "Its runs, timed or not, include those on the perfect crystal, and any on an element, but not those behind its hull of competing phases."]}}